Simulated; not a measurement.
{"formula": "Ba2La3S6", "space_group": "C2/m", "property": "optical response and colour of a metal", "method": {"name": "r²SCAN+rVV10", "program": "dft", "known_error": "In our tests on 21 metals, its reflectance near 633 nm missed the measured one by 4 percentage points in the median, but by 19 to 28 in copper, TiN and AuAl₂, and in an earlier test by 38 in VN."}, "notes": ["The spectrum is that of independent particles, without local fields or spin–orbit coupling. The free electrons' damping isn't calculated, but taken as 0.1 eV. The transitions between bands are smeared by 0.1 eV, and their lifetimes, which would smooth peaks and dips, are left out.", "A reflectance is a flat surface's at normal incidence, and the colour is that of its mirror reflection in daylight. They and ε are means over polarisations. The film is free-standing and has that mean ε, and the sunlight is AM1.5G. The sphere is far smaller than the wavelength, and a value for a range is a mean over photon energy.", "r²SCAN+rVV10 misplaces the f levels of La, so the transitions from or to them are unreliable.", "The lowest plasmon is taken as the first energy at which ε₁ rises through zero with an ε₂ under 2, or under 5 if that zero is sharp. The strongest peak of energy loss can lie far higher."], "structure": {"cell": {"a": 7.354, "b": 12.701, "c": 7.646, "beta": 108.44}, "sites": [["Ba", "4g", 0, 0.1679, 0], ["La", "2c", 0, 0, 0.5], ["La", "4h", 0, 0.337, 0.5], ["S", "4i", 0.253, 0, 0.2767], ["S", "8j", 0.2355, 0.1699, 0.7177]], "relaxed_in": "r²SCAN+rVV10", "starting_structure": "a guess, made by putting other elements into a known structure and scaling its cell"}, "values": {"unscreened_plasma_energy_of_free_electrons_eV": 2.24, "least_unscreened_plasma_energy_over_polarisations_eV": 2.14, "polarisation_of_plasmon_and_onset": "in the direction in which the crystal conducts best", "lowest_plasmon_eV": 1.05, "interband_onset_eV": 3.18, "width_of_clear_window_above_plasmon_eV": 2.13, "reflectance_percent": {"450 nm": 16, "550 nm": 12, "633 nm": 13, "650 nm": 13}, "permittivity_at_633_nm": {"ε1": 4.4, "ε2": 0.92}, "interband_ε2": {"0.5 eV": 0.96, "0.75 eV": 0.27, "1 eV": 0.2, "1.25 eV": 0.47, "1.5 eV": 0.42, "2 eV": 0.96, "3 eV": 0.23, "5 eV": 4.9}, "colour_CIELAB": {"L*": 42, "a*": 4, "b*": -8, "C*": 9}, "sunlight_absorbed_by_an_opaque_piece_percent": 80, "daylight_through_a_10_nm_film_percent": 90, "width_of_hyperbolic_range_eV": 0.0, "absorption_of_a_small_sphere_in_water_um2_per_um3": {"400 to 700 nm": 1.7, "700 to 1350 nm": 3.5}, "mean_interband_ε2_from_800_to_2500_nm": 0.38}, "ground_state": {"method": "r²SCAN+rVV10", "program": "dft", "energy_above_hull_meV_per_atom": 73, "magnetic_order": "none"}, "notes_on_the_results": {"notes": ["The free electrons' plasma energy is 2.24 eV (2.4 at 53° from a, 2.1 at 35° from c and 2.1 along b). The plasmon is given for light polarised in the direction in which the crystal conducts best. With the transitions between bands, the lowest plasmon lies at 1.05 eV, where that polarisation's ε₁ rises through zero and ε₂, with the free electrons' part, is 0.65.", "Up to 8 eV, the mean ε₂ of the transitions between bands has local peaks of 0.98 at 2.0 eV and 7.6 at 7.2 eV. For light polarised in the direction in which the crystal conducts best, the ε₂ of the transitions between bands first reaches 1 at 3.18 eV. It stays under 1 from the plasmon up to 3.18 eV, which is a clear window of 2.13 eV.", "At 633 nm, depending on the polarisation, the reflectance runs from 10 to 15%, a contrast of 4 points by the unrounded values.", "Between 0.5 and 5 eV, a small sphere of it in water absorbs with its most prominent peak at 0.81 eV, where its cross-section for each volume is 65 μm² per μm³ and ε is −3.9 + 1.1i for the polarisation that absorbs most. The sphere's plasmon needs ε₁ near −3.5 and a small ε₂.", "From 7.28 eV to 7.48 eV, ε₁ is negative for one polarisation and positive for another, and that is the widest of several such stretches. But to count as hyperbolic it has to be larger in size than ε₂ in both, and no such range is 0.05 eV wide. Within that stretch it comes nearest at 7.37 eV, where ε is −0.53 + 7.0i along b and 0.57 + 7.6i at 8° from c."]}, "run_times": {"this_property": ["r²SCAN+rVV10 single point with independent-particle optics (11 atoms, 192 k-points, 185 bands, k·p interpolation between the k-points): 1.9 min on 16 vCPUs (Intel Xeon)."]}}